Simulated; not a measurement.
{"formula": "KH2PO4", "space_group": "Cc", "property": "orbital make-up of the electronic states", "method": {"name": "r²SCAN, with Löwdin's projections of the states", "program": "our DFT code", "known_error": "In our tests on 61 crystals, our DFT code and VASP agreed within 0.05 eV on a centre and 1 point on a share nine times in ten, but another choice of orbitals often changes a share by 10 to 60% of itself, and typically moves a centre by 0.1 eV, or by 0.3 for an early metal's d and 0.7 for a metal's p."}, "notes": ["Our DFT code projects the states on free atoms' orbitals, made orthogonal by Löwdin's method, and our own script averages over energy, so counts and shares are approximate.", "A shell's centre is the mean energy of the middle 80% of its filled states, over all its element's atoms, and its marks are the means around their 10% and 90% points. Its count includes its share of the bonds, so a formally empty shell has one too.", "What a shell has below the lowest energy that is counted, as in the 2s bands of N, O and F, is left out, so its count can be short.", "Energies are from the valence-band top, and states are counted down to −12 eV, or −17 for K 3p. A shell may have gaps between its marks, so its centre is a mean and needn't be a level. Weight in a distant band can pull a mark far out, and the centre too.", "The shares of the highest filled and the lowest empty state are means over any states that are degenerate with them. Those within 0.3 eV can differ, since a flatter band nearby can outweigh that state.", "The remaining notes are on the crystal's structure and ground state.", "A real form can lie above another if it is made at high pressure or temperature. DFT can also misrank two forms, as r²SCAN puts rutile above anatase, and hcp Co above bcc.", "The gap in r²SCAN is typically 20 to 30% too narrow, by our tests."], "caution": "Some of these results are doubtful; see the notes after them.", "values": {"filled_shells": {"K 3p": {"electrons_per_atom": 6.0, "centre_eV": -10.75, "lower_mark_eV": -10.9, "upper_mark_eV": -10.5}, "H 1s": {"electrons_per_atom": 0.4, "centre_eV": -7.33, "lower_mark_eV": -9.0, "upper_mark_eV": -3.8}, "P 3p": {"electrons_per_atom": 1.1, "centre_eV": -4.89, "lower_mark_eV": -7.8, "upper_mark_eV": -2.2}, "O 2p": {"electrons_per_atom": 5.1, "centre_eV": -2.58, "lower_mark_eV": -7.0, "upper_mark_eV": -0.3}}, "shares_within_0.3_eV_of_the_valence_band_top_percent": {"O 2p": 98, "the rest": 1}, "shares_within_0.3_eV_of_the_conduction_band_bottom_percent": {"H 1s": 5, "O 2p": 2, "the rest": 92}, "shares_of_the_highest_filled_state_percent": {"O 2p": 98, "the rest": 1}, "shares_of_the_lowest_empty_state_percent": {"H 1s": 5, "O 2p": 1, "the rest": 94}}, "structure": {"cell": {"a": 12.361, "b": 8.972, "c": 14.081, "beta": 91.83}, "sites": [["K", "4a", 0, 0.1073, 0], ["K", "4a", 0.0032, 0.3934, 0.4785], ["K", "4a", 0.2346, 0.3731, 0.2387], ["K", "4a", 0.2353, 0.1131, 0.7292], ["H", "4a", 0.1099, 0.1159, 0.3555], ["H", "4a", 0.122, 0.3517, 0.8678], ["H", "4a", 0.2407, 0.3862, 0.5598], ["H", "4a", 0.2603, 0.1251, 0.0385], ["H", "4a", 0.3634, 0.1361, 0.3754], ["H", "4a", 0.3728, 0.357, 0.8514], ["H", "4a", 0.4852, 0.3326, 0.18], ["H", "4a", 0.4962, 0.1252, 0.6646], ["P", "4a", 0.2474, 0.3597, 0.9833], ["P", "4a", 0.2477, 0.1625, 0.4916], ["P", "4a", 0.478, 0.0976, 0.2315], ["P", "4a", 0.4879, 0.3871, 0.7376], ["O", "4a", 0.0254, 0.2668, 0.6746], ["O", "4a", 0.0482, 0.2227, 0.1774], ["O", "4a", 0.0619, 0.4573, 0.8041], ["O", "4a", 0.0674, 0.0392, 0.3151], ["O", "4a", 0.1646, 0.2793, 0.9117], ["O", "4a", 0.1721, 0.2264, 0.4152], ["O", "4a", 0.1888, 0.4621, 0.0495], ["O", "4a", 0.2063, 0.0243, 0.5402], ["O", "4a", 0.2732, 0.2824, 0.571], ["O", "4a", 0.3013, 0.2247, 0.0381], ["O", "4a", 0.3341, 0.4399, 0.929], ["O", "4a", 0.3621, 0.1293, 0.4486], ["O", "4a", 0.37, 0.1401, 0.2719], ["O", "4a", 0.4029, 0.2951, 0.795], ["O", "4a", 0.435, 0.4854, 0.1838], ["O", "4a", 0.4576, 0.0256, 0.6534]], "relaxed_in": "r²SCAN", "starting_structure": "a calculated one from the Materials Project"}, "ground_state": {"method": "r²SCAN", "program": "our DFT code", "energy_above_hull_meV_per_atom": 6, "magnetic_order": "none"}, "notes_on_the_results": {"notes": ["The highest energy at which K 3p holds most of the states is −10.49 eV, and the next band begins 1.15 eV above that.", "The rest of the states lies in shells that aren't named, such as most elements' outer s, or in no orbital, as between the atoms. At the conduction-band bottom it is so large that the named shells are a poor description. Most metals' empty p shells aren't projected on, so their neighbours' counts and shares take in part of that weight.", "The remaining notes are on the crystal's structure and ground state.", "The crystal lies 6 meV per atom above another structure of this formula, a measured one (COD 1008175) in space group Fdd2."]}, "run_times": {"this_property": ["Our DFT code, r²SCAN single point with density of states (64 atoms, 48 k-points, 256-point k-mesh for the density of states): 7.2 min on 16 vCPUs (Intel Xeon)."]}}